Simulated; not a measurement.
{"formula": "BiSbO4", "space_group": "C2/c", "property": "band gap under pressure", "method": {"name": "r²SCAN, from cells of slightly less and more volume with the shape and atoms relaxed, at 0 K", "program": "dft", "known_error": "In our tests of r²SCAN on nine mostly stiff crystals without moments, the gap's dE/d ln V was on average 1.0 eV from the measured one and its dE/dP 7 meV per GPa, though a soft crystal's error per GPa can be many times that."}, "notes": ["The slopes leave out spin–orbit coupling, which can change them.", "The remaining notes are on the crystal's structure and ground state.", "With spin–orbit coupling a gap in r²SCAN is usually too narrow, so it needn't be nearer the real one than the gap without."], "structure": {"cell": {"a": 12.055, "b": 4.917, "c": 5.508, "beta": 104.95}, "sites": [["Bi", "4e", 0, 0.2379, 0.25], ["Sb", "4c", 0.25, 0.25, 0], ["O", "8f", 0.0963, 0.0921, 0.9614], ["O", "8f", 0.1879, 0.46, 0.6829]], "relaxed_in": "r²SCAN", "starting_structure": "a measured one from the Crystallography Open Database"}, "values": {"gap_slope_with_pressure_meV_per_GPa": 89.6, "gap_slope_with_log_volume_eV": -7.56, "least_direct_gap_slope_with_log_volume_eV": -8.32, "hydrostatic_bulk_modulus_GPa": 84.3}, "ground_state": {"method": "r²SCAN", "program": "dft", "energy_above_hull_meV_per_atom": 0, "band_gap_eV": 3.36, "band_gap_with_spin_orbit_eV": 3.17, "magnetic_order": "none"}, "notes_on_the_results": {"notes": ["With 2% less and more volume (steps of 0.02 in ln V), and the shape and atoms relaxed, the pressure changes by +1.83 and −1.54 GPa, which is a bulk modulus of 84.3 GPa. Each 1% of volume changes a by 0.21%, b by 0.14% and c by 0.46%, and the angles too.", "The r²SCAN gap changes by +152 meV when squeezed and by −150 meV when stretched, so dE/d ln V is −7.56 eV and dE/dP is 89.6 meV per GPa.", "The least direct gap changes by +164 meV when squeezed and by −169 meV when stretched, so its dE/d ln V is −8.32 eV and its dE/dP is 98.6 meV per GPa.", "The remaining notes are on the crystal's structure and ground state.", "Without spin–orbit coupling, a wide gap in r²SCAN of an oxide of Bi is typically within about 10% of the measured edge of absorption."]}, "run_times": {"this_property": ["r²SCAN relaxation in a fixed cell, 7 runs (12 atoms, 240 k-points): from 11 s (2 steps) to 36 s (6 steps) on 16 vCPUs, summing to 2.5 min.", "r²SCAN single point with band energies, 3 runs (12 atoms, 60 k-points, bands at 65 k-points): 13 s each on 4 vCPUs (AMD EPYC), summing to 39 s.", "Together these used 43 vCPU-minutes."]}}